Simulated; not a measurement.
{"formula": "RbAuUTe3", "space_group": "Cmcm", "property": "a calculation that gave no result", "of": {"calculation": "the electrons' response", "settings": {"functional": "hse06"}}, "method": {"name": "the electrons' response in HSE06, for the crystal as relaxed in r²SCAN+rVV10", "program": "dft"}, "notes": ["The remaining notes are on the crystal's structure and ground state.", "A partly filled 5f shell has several states in r²SCAN, and a calculation can end in one that is up to 0.1 eV per atom above the lowest, with another gap and another ranking of the magnetic orders.", "The ground state's moments on uranium are the spins alone, without the orbital moments that spin–orbit coupling brings. The real moments on uranium, and their order, may be quite different, or they may vanish.", "Without spin–orbit coupling, a narrow gap in r²SCAN+rVV10 of a compound of Sb, Te, Hg or Tl can be too wide as well as too narrow.", "With spin–orbit coupling a gap in r²SCAN+rVV10 is usually too narrow, so it needn't be nearer the real one than the gap without.", "r²SCAN+rVV10 can choose the wrong magnetic order, or give one to a crystal that really has none."], "caution": "The crystal's structure or ground state is in some doubt; see the notes after the results.", "structure": {"cell": {"a": 4.383, "b": 16.024, "c": 11.392}, "sites": [["Rb", "4c", 0, 0.2474, 0.25], ["Au", "4c", 0, 0.538, 0.25], ["U", "4a", 0, 0, 0], ["Te", "4c", 0, 0.9299, 0.25], ["Te", "8f", 0, 0.3678, 0.5498]], "relaxed_in": "r²SCAN+rVV10", "starting_structure": "a calculated one from the Materials Project"}, "ground_state": {"method": "r²SCAN+rVV10", "program": "dft", "energy_above_hull_meV_per_atom": 0, "magnetic_order": "antiferromagnetic", "kind_of_order_is_decided_in_this_method": false}, "notes_on_the_results": {"notes": ["It was stopped before it finished.", "The remaining notes are on the crystal's structure and ground state.", "The magnetic order is undecided, since the lowest states are too close to rank with confidence."]}, "run_times": {"this_calculation": ["HSE06 single point (24 atoms, 12 k-points, spin-polarised): 3.2 h on 16 vCPUs (Intel Xeon).", "HSE06 DFPT permittivity and Born charges with their ground state, unfinished (24 atoms, 12 k-points, spin-polarised): 10 h on 32 vCPUs (AMD EPYC).", "Together these used 371 vCPU-hours."]}}